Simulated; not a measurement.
{"formula": "Tl3Sc3HfTe8", "space_group": "R-3m", "property": "relaxed structure and formation energy", "method": {"name": "r²SCAN+rVV10", "program": "our DFT code"}, "notes": ["A learned potential took the relaxation's first steps, and DFT finished it. No distortion of lower symmetry was looked for, except any that an order of spins or orbitals brings, so the crystal may be unstable against one.", "The hull is built from a list of measured and predicted phases of these elements, in the same method. Most of those were relaxed by a learned potential and then loosely by DFT, which in a few left the potential's cell as it was.", "In our tests the cohesive energies of 22 transition metals missed by 0.4 eV per atom on average, and a compound carries its elements' errors in proportion.", "Without spin–orbit coupling, which lowers free atoms of Tl, Pb, Bi and Po, the cohesive energy is too high.", "A label such as Te1 counts that element's sites, in the structure's order.", "Our list of phases has no other structure of this formula, so none was compared.", "With spin–orbit coupling a gap in r²SCAN+rVV10 is usually too narrow, so it needn't be nearer the real one than the gap without."], "caution": "Some of these results are doubtful; see the notes after them.", "structure": {"cell": {"a": 8.326, "c": 24.345}, "sites": [["Tl", "9d", 0.5, 0, 0.5], ["Sc", "9e", 0.5, 0, 0], ["Hf", "3a", 0, 0, 0], ["Te", "6c", 0, 0, 0.2651], ["Te", "18h", 0.1658, 0.8342, 0.0685]], "relaxed_in": "r²SCAN+rVV10", "before_relaxation": {"source": "a calculated one from the Alexandria database", "space_group": "R-3m", "cell": {"a": 8.378, "c": 24.79}, "sites": [["Tl", "9d", 0.5, 0, 0.5], ["Sc", "9e", 0.5, 0, 0], ["Hf", "3a", 0, 0, 0], ["Te", "6c", 0, 0, 0.2658], ["Te", "18h", 0.1654, 0.8346, 0.0676]]}}, "values": {"formation_energy_eV_per_atom": -1.049, "energy_above_hull_meV_per_atom": 11, "cohesive_energy_eV_per_atom": 4.14, "band_gap_eV": 0.2, "gap_is_direct": true, "least_direct_gap_eV": 0.2, "density_g_per_cm3": 6.64, "volume_Å3_per_atom": 32.48, "magnetic_order": "none", "formation_energy_with_spin_orbit_eV_per_atom": -1.016, "band_gap_with_spin_orbit_eV": 0.0, "states_at_fermi_level_with_spin_orbit_per_eV_per_atom": 0.012, "dimensions_of_bonding": 3, "is_polar": false, "nearest_neighbours_Å": {"Hf–Te": 2.92, "Sc–Te": 2.92, "Tl–Te": 3.39}, "neighbours": {"Tl": "6 Te at 3.39 Å [TlTe₆ octahedron, angles 75 to 105°]", "Sc": "6 Te (2 at 2.92 and 4 at 2.93 Å) [ScTe₆ octahedron]", "Hf": "6 Te at 2.92 Å [HfTe₆ octahedron]", "Te1": "3 Sc at 2.92 Å and 3 Tl at 3.39 Å", "Te2": "1 Hf at 2.92 Å, 2 Sc at 2.93 Å and 2 Tl at 3.39 Å"}, "lowest_mixture_of_other_formulas": [{"formula": "TlScTe2", "space_group": "R-3m", "share_of_atoms": 0.8, "formation_energy_eV_per_atom": -1.079, "structure_is_from": "the Materials Project"}, {"formula": "HfTe2", "space_group": "P-3m1", "share_of_atoms": 0.2, "formation_energy_eV_per_atom": -0.981, "structure_is_from": "the Materials Project"}], "energy_above_that_mixture_meV_per_atom": 11}, "notes_on_the_results": {"notes": ["The values with spin–orbit coupling rest on a further run, with no atom moved. All the others leave it out. In our tests on six compounds, our DFT code and VASP differed by 0.01 eV per atom on average in the coupling's effect on the formation energy. The states at the Fermi level that it has with the coupling are averaged over about 0.1 eV, and the mesh of k-points doesn't resolve so few.", "With a gap as narrow as this crystal's, r²SCAN+rVV10 can put the wrong valley lowest, as it does in Ge.", "Through its 6 Te, Tl shares edges with 4 Tl, 4 Sc and 2 Hf, and corners with 6 Sc. Through its 6 Te, Sc shares edges with 4 Tl, 4 Sc and 2 Hf, and corners with 6 Tl. Through its 6 Te, Hf shares edges with 6 Tl and 6 Sc.", "The formation energy is relative to hcp Tl, hcp Sc (ferromagnetic in r²SCAN+rVV10, unlike the real metal; the moments lower that metal by about 40 meV per Sc atom), hcp Hf and trigonal Te.", "No moments survive from a start with parallel spins.", "The band gap is direct, at the zone-boundary point k = (0, 0, 1.5). Here k is in the reciprocal axes of the conventional cell.", "With spin–orbit coupling any gap is at most 0.04 eV.", "In r²SCAN+rVV10, a gap as narrow as this crystal's is often half the real one, or less."], "on_the_method": {"known_error": "On compounds with a large volume per atom in our tests, it missed measured formation enthalpies by 0.06 eV per atom and volumes by 1.7% on average. Its competing phases and elements may have used any of our builds. Put on one zero, their energies agreed within 0.13 meV per atom in nine of ten, but about one magnetic run in fifty ended in another state."}}, "run_times": {"relaxation_and_ground_state": ["The learned potential PET-MAD, first guess at the structure, which DFT may not use (15 atoms): 10 s on 4 vCPUs (AMD EPYC).", "Our DFT code, r²SCAN+rVV10 single point, 4 runs (15 atoms, 25 k-points): from 6 s (light settings) to 39 s (spin-polarised) on 4 vCPUs, summing to 76 s.", "Our DFT code, r²SCAN+rVV10 single point (15 atoms, 128 k-points): 15 s on 16 vCPUs (Intel Xeon).", "Our DFT code, r²SCAN+rVV10 relaxation, 2 runs (15 atoms): 9 s (108 k-points, 2 steps) and 13 s (50 k-points, 6 steps) on 16 vCPUs (Intel Xeon).", "Our DFT code, r²SCAN+rVV10 single point with band energies, 2 runs (15 atoms, 4×4×4 k-mesh): 13 s (bands at 11 k-points) and 21 s (bands at 50 k-points) on 16 vCPUs (Intel Xeon).", "Our DFT code, r²SCAN+rVV10+SOC single point with band energies (15 atoms, 25 k-points, bands at 9 k-points): 23 s on 16 vCPUs (Intel Xeon).", "Our DFT code, r²SCAN+rVV10+SOC single point with density of states (15 atoms, 50 k-points, 400-point k-mesh for the density of states): 7.0 min on 16 vCPUs (Intel Xeon).", "Together these used 2.4 vCPU-hours."]}}